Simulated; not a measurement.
{"series": "The cleavage of C11b crystals on (1 0 1)", "what_changes": "the crystal", "about": "These values are gathered from the members' own records, and the series may have further members that aren't given here. A pair of members is compared in the methods that have both. The methods disagree on it if two put it in opposite orders, each by more than any stated margin, and it's otherwise too close to tell if one is within that margin. Signs are counted likewise. A percentage is null where the mean size is within the margin. Agreement between methods doesn't show that they're right.", "quantities": [{"quantity": "the lowest relaxed work of separation, in J/m²", "methods_and_checks": ["The work of separation is the energy to part the crystal at a cut, per unit area, and so is the sum of the two new faces' energies. The rigid one moves the two sides apart with no atom relaxed, and the traction is its slope with the opening. r²SCAN relaxed a member in VASP 6.6.1 (a patched build), and any other functional is a single point on its structures, strained to its own lattice but for HSE06 and r²SCAN+rVV10. The main method missed its check against published measurements, most of them taken from abstracts or at second hand: Griffith's toughness was off by 64% (1.3 MPa√m) at the median of 12 measured planes of metallic crystals, and too low in 9, as plastic flow adds to the real one, and the order was right in 60% of the pairs whose measurements differ by over 30%. The plane of lowest toughness was one that is seen to cleave most readily in 36 of 47 crystals."], "members": [{"member": "MoSi2", "r2SCAN": 4.66, "PBEsol": 5.01, "RPBE": 4.07, "r2SCAN+rVV10": 5.22}, {"member": "WSi2", "r2SCAN": 4.55, "PBEsol": 4.86, "RPBE": 3.91, "r2SCAN+rVV10": 5.13}], "agreement": {"margin": 0.03, "all methods": {"on_each_member's_sign": {"agree": 2, "disagree": 0}, "on_each_pair's_order": {"agree": 1, "disagree": 0}}, "PBEsol against r2SCAN": {"on_each_member's_sign": {"agree": 2, "disagree": 0}, "on_each_pair's_order": {"agree": 1, "disagree": 0}, "mean_difference": 0.33, "mean_absolute_difference_as_percent_of_the_mean_size": 7.2, "mean_absolute_difference_in_changes_between_members_as_percent_of_their_mean_size": 36.4}, "RPBE against r2SCAN": {"on_each_member's_sign": {"agree": 2, "disagree": 0}, "on_each_pair's_order": {"agree": 1, "disagree": 0}, "mean_difference": -0.615, "mean_absolute_difference_as_percent_of_the_mean_size": 13.4, "mean_absolute_difference_in_changes_between_members_as_percent_of_their_mean_size": 45.5}, "r2SCAN+rVV10 against r2SCAN": {"on_each_member's_sign": {"agree": 2, "disagree": 0}, "on_each_pair's_order": {"agree": 1, "disagree": 0}, "mean_difference": 0.57, "mean_absolute_difference_as_percent_of_the_mean_size": 12.4, "mean_absolute_difference_in_changes_between_members_as_percent_of_their_mean_size": 18.2}}}, {"quantity": "the rigid work of separation, in J/m²", "methods_and_checks": ["The work of separation is the energy to part the crystal at a cut, per unit area, and so is the sum of the two new faces' energies. The rigid one moves the two sides apart with no atom relaxed, and the traction is its slope with the opening. r²SCAN relaxed a member in VASP 6.6.1 (a patched build), and any other functional is a single point on its structures, strained to its own lattice but for HSE06 and r²SCAN+rVV10. The main method missed its check against published measurements, most of them taken from abstracts or at second hand: Griffith's toughness was off by 64% (1.3 MPa√m) at the median of 12 measured planes of metallic crystals, and too low in 9, as plastic flow adds to the real one, and the order was right in 60% of the pairs whose measurements differ by over 30%. The plane of lowest toughness was one that is seen to cleave most readily in 36 of 47 crystals."], "members": [{"member": "MoSi2", "r2SCAN": 5.0, "PBEsol": 5.31, "RPBE": 4.36, "r2SCAN+rVV10": 5.56}, {"member": "WSi2", "r2SCAN": 4.85, "PBEsol": 5.12, "RPBE": 4.17, "r2SCAN+rVV10": 5.43}], "agreement": {"margin": 0.03, "all methods": {"on_each_member's_sign": {"agree": 2, "disagree": 0}, "on_each_pair's_order": {"agree": 1, "disagree": 0}}, "PBEsol against r2SCAN": {"on_each_member's_sign": {"agree": 2, "disagree": 0}, "on_each_pair's_order": {"agree": 1, "disagree": 0}, "mean_difference": 0.29, "mean_absolute_difference_as_percent_of_the_mean_size": 5.9, "mean_absolute_difference_in_changes_between_members_as_percent_of_their_mean_size": 26.7}, "RPBE against r2SCAN": {"on_each_member's_sign": {"agree": 2, "disagree": 0}, "on_each_pair's_order": {"agree": 1, "disagree": 0}, "mean_difference": -0.66, "mean_absolute_difference_as_percent_of_the_mean_size": 13.4, "mean_absolute_difference_in_changes_between_members_as_percent_of_their_mean_size": 26.7}, "r2SCAN+rVV10 against r2SCAN": {"on_each_member's_sign": {"agree": 2, "disagree": 0}, "on_each_pair's_order": {"agree": 1, "disagree": 0}, "mean_difference": 0.57, "mean_absolute_difference_as_percent_of_the_mean_size": 11.6, "mean_absolute_difference_in_changes_between_members_as_percent_of_their_mean_size": 13.3}}}, {"quantity": "the peak of the rigid traction, in GPa", "methods_and_checks": ["The work of separation is the energy to part the crystal at a cut, per unit area, and so is the sum of the two new faces' energies. The rigid one moves the two sides apart with no atom relaxed, and the traction is its slope with the opening. r²SCAN relaxed a member in VASP 6.6.1 (a patched build), and any other functional is a single point on its structures, strained to its own lattice but for HSE06 and r²SCAN+rVV10. The main method missed its check against published measurements, most of them taken from abstracts or at second hand: Griffith's toughness was off by 64% (1.3 MPa√m) at the median of 12 measured planes of metallic crystals, and too low in 9, as plastic flow adds to the real one, and the order was right in 60% of the pairs whose measurements differ by over 30%. The plane of lowest toughness was one that is seen to cleave most readily in 36 of 47 crystals."], "members": [{"member": "MoSi2", "r2SCAN": 39.3, "PBEsol": 39.3, "RPBE": 35.2, "r2SCAN+rVV10": 40.3}, {"member": "WSi2", "r2SCAN": 41.6, "PBEsol": 40.8, "RPBE": 36.8, "r2SCAN+rVV10": 42.6}], "agreement": {"margin": 0.3, "all methods": {"on_each_member's_sign": {"agree": 2, "disagree": 0}, "on_each_pair's_order": {"agree": 1, "disagree": 0}}, "PBEsol against r2SCAN": {"on_each_member's_sign": {"agree": 2, "disagree": 0}, "on_each_pair's_order": {"agree": 1, "disagree": 0}, "mean_difference": -0.4, "mean_absolute_difference_as_percent_of_the_mean_size": 1.0, "mean_absolute_difference_in_changes_between_members_as_percent_of_their_mean_size": 34.8}, "RPBE against r2SCAN": {"on_each_member's_sign": {"agree": 2, "disagree": 0}, "on_each_pair's_order": {"agree": 1, "disagree": 0}, "mean_difference": -4.45, "mean_absolute_difference_as_percent_of_the_mean_size": 11.0, "mean_absolute_difference_in_changes_between_members_as_percent_of_their_mean_size": 30.4}, "r2SCAN+rVV10 against r2SCAN": {"on_each_member's_sign": {"agree": 2, "disagree": 0}, "on_each_pair's_order": {"agree": 1, "disagree": 0}, "mean_difference": 1.0, "mean_absolute_difference_as_percent_of_the_mean_size": 2.5, "mean_absolute_difference_in_changes_between_members_as_percent_of_their_mean_size": 0.0}}}, {"quantity": "Griffith's toughness at its least, in MPa√m", "methods_and_checks": ["The work of separation is the energy to part the crystal at a cut, per unit area, and so is the sum of the two new faces' energies. The rigid one moves the two sides apart with no atom relaxed, and the traction is its slope with the opening. r²SCAN relaxed a member in VASP 6.6.1 (a patched build), and any other functional is a single point on its structures, strained to its own lattice but for HSE06 and r²SCAN+rVV10. The main method missed its check against published measurements, most of them taken from abstracts or at second hand: Griffith's toughness was off by 64% (1.3 MPa√m) at the median of 12 measured planes of metallic crystals, and too low in 9, as plastic flow adds to the real one, and the order was right in 60% of the pairs whose measurements differ by over 30%. The plane of lowest toughness was one that is seen to cleave most readily in 36 of 47 crystals."], "members": [{"member": "MoSi2", "r2SCAN": 1.44}, {"member": "WSi2", "r2SCAN": 1.47}]}]}